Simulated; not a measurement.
{"formula": "Ca2Ta2O7", "space_group": "Cmcm", "property": "orbital make-up of the electronic states", "method": {"name": "r²SCAN, with Löwdin's projections of the states", "program": "our DFT code", "known_error": "In our tests on 61 crystals, our DFT code and VASP agreed within 0.05 eV on a centre and 1 point on a share nine times in ten, but another choice of orbitals often changes a share by 10 to 60% of itself, and typically moves a centre by 0.1 eV, or by 0.3 for an early metal's d and 0.7 for a metal's p."}, "notes": ["Our DFT code projects the states on free atoms' orbitals, made orthogonal by Löwdin's method, and our own script averages over energy, so counts and shares are approximate.", "A shell's centre is the mean energy of the middle 80% of its filled states, over all its element's atoms, and its marks are the means around their 10% and 90% points. Its count includes its share of the bonds, so a formally empty shell has one too.", "What a shell has below the lowest energy that is counted, as in the 2s bands of N, O and F, is left out, so its count can be short.", "Energies are from the valence-band top, and states are counted down to −12 eV. A shell may have gaps between its marks, so its centre is a mean and needn't be a level. Weight in a distant band can pull a mark far out, and the centre too.", "The shares of the highest filled and the lowest empty state are means over any states that are degenerate with them. Those within 0.3 eV can differ, since a flatter band nearby can outweigh that state.", "The rest of the states lies in shells that aren't named, such as most elements' outer s, or in no orbital, as between the atoms. Most metals' empty p shells aren't projected on, so their neighbours' counts and shares take in part of that weight.", "The empty d shell of Ca is projected on for the shares, and not for the counts.", "The d shell of Ca is wide enough to take in part of the neighbours' states, so its weight in the filled states can be too high.", "These states are calculated without spin–orbit coupling, which would split Ta 5d.", "The remaining notes are on the crystal's structure and ground state.", "In a wide-gap oxide of Ti, V, Nb, Ta, Mo or W, the gap in r²SCAN is typically 0 to 15% below the measured edge of absorption, by our tests."], "caution": "The crystal's structure or ground state is in some doubt; see the notes after the results.", "structure": {"cell": {"a": 3.892, "b": 27.05, "c": 5.585}, "sites": [["Ca", "4c", 0, 0.2808, 0.25], ["Ca", "4c", 0, 0.5566, 0.25], ["Ta", "4c", 0, 0.1603, 0.25], ["Ta", "4c", 0, 0.9457, 0.25], ["O", "4a", 0, 0, 0], ["O", "4c", 0, 0.454, 0.25], ["O", "4c", 0, 0.6485, 0.25], ["O", "8f", 0, 0.099, 0.0142], ["O", "8f", 0, 0.2079, 0.0048]], "relaxed_in": "r²SCAN", "starting_structure": "a guess, made by putting other elements into another crystal's structure, and relaxing or resizing it with learned potentials"}, "values": {"filled_shells": {"Ta 5d": {"electrons_per_atom": 2.4, "centre_eV": -3.84, "lower_mark_eV": -5.2, "upper_mark_eV": -2.1}, "O 2p": {"electrons_per_atom": 5.0, "centre_eV": -2.32, "lower_mark_eV": -4.7, "upper_mark_eV": -0.7}}, "shares_within_0.3_eV_of_the_valence_band_top_percent": {"O 2p": 98, "Ca 3d": 1, "the rest": 1}, "shares_within_0.3_eV_of_the_conduction_band_bottom_percent": {"Ta 5d": 81, "O 2p": 14, "Ca 3d": 4, "the rest": 1}, "shares_of_the_highest_filled_state_percent": {"O 2p": 98, "Ca 3d": 1, "the rest": 1}, "shares_of_the_lowest_empty_state_percent": {"Ta 5d": 85, "O 2p": 10, "Ca 3d": 4, "the rest": 1}}, "ground_state": {"method": "r²SCAN", "program": "our DFT code", "energy_above_hull_meV_per_atom": 36, "magnetic_order": "none"}, "notes_on_the_results": {"notes": ["The remaining notes are on the crystal's structure and ground state.", "The crystal lies 36 meV per atom above another structure of this formula, one built by analogy with a form of Ca₂Nb₂O₇, in space group P2_1.", "Another structure of this formula, a measured one (COD 1001177) in space group Fd-3m, lies 21 meV per atom below the crystal."]}, "run_times": {"this_property": ["Our DFT code, r²SCAN single point with density of states, 2 runs (22 atoms, 245 k-points, 2,250-point k-mesh for the density of states): 65 to 69 s each on 16 vCPUs (AMD EPYC).", "Of these, the runs added for the analysis of the shells (methods run: r²SCAN) used 17 vCPU-minutes.", "Of these, the runs added for the analysis of the band edges (methods run: r²SCAN) used 18 vCPU-minutes.", "A calculation may also rest on runs that weren't added for it."]}}